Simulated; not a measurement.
{"series": "The resistance of the (114)[1-10] symmetric tilt boundary in C11b conductors", "what_changes": "the conductor, and with it any crystal structure and the boundary's lowest form, such as which element lies on its plane", "about": "These values are gathered from the members' own records, and the series may have further members that aren't given here. A pair of members is compared in the methods that have both. The methods disagree on it if two put it in opposite orders, each by more than any stated margin, and it's otherwise too close to tell if one is within that margin. Signs are counted likewise. A percentage is null where the mean size is within the margin. Agreement between methods doesn't show that they're right.", "quantities": [{"quantity": "the specific resistance at 300 K, in fΩ m²", "methods_and_checks": [{"for": ["MoSi2 (C11b)"], "about": "Landauer transmission from plane-wave DFT, in r²SCAN, PBEsol and LAK (the meta-GGA of Lebeda, Aschebrock and Kümmel), across one flat, ordered boundary that r²SCAN relaxed from potentials' proposals. The resistance leaves out the perfect crystals' ballistic one. We found no usable measurement of the resistance of a boundary or fault in such a compound. On elemental metals' clean boundaries this method missed its lab check, as in earlier studies, since real polycrystals resisted up to several times as much."}, {"for": ["WSi2 (C11b)"], "about": "Landauer transmission from plane-wave DFT, in r²SCAN, PBEsol, LAK (the meta-GGA of Lebeda, Aschebrock and Kümmel) and PBEsol+SOC (with spin–orbit coupling), across one flat, ordered boundary that r²SCAN relaxed from potentials' proposals. The resistance leaves out the perfect crystals' ballistic one. We found no usable measurement of the resistance of a boundary or fault in such a compound. On elemental metals' clean boundaries this method missed its lab check, as in earlier studies, since real polycrystals resisted up to several times as much."}], "members": [{"member": "MoSi2 (C11b)", "note": "In r²SCAN: the program didn't reach its target for the k-points. In r²SCAN, PBEsol and LAK: a crystal has few channels. In the transmission's longer slab r²SCAN leaves a force of 0.18 eV/Å on a relaxed atom.", "r²SCAN": 6.87, "PBEsol": 6.14, "LAK": 7.93}, {"member": "WSi2 (C11b)", "note": "In r²SCAN, PBEsol, LAK and PBEsol+SOC: a crystal has few channels. In the transmission's longer slab r²SCAN leaves a force of 0.20 eV/Å on a relaxed atom.", "r²SCAN": 7.04, "PBEsol": 6.12, "LAK": 7.64, "PBEsol+SOC": 6.21}], "agreement": {"margin": 0.02, "all methods": {"on_each_member's_sign": {"agree": 2, "disagree": 0}, "on_each_pair's_order": {"agree": 0, "disagree": 1}}, "PBEsol against r²SCAN": {"on_each_member's_sign": {"agree": 2, "disagree": 0}, "on_each_pair's_order": {"agree": 0, "disagree": 0, "too_close_to_tell": 1}, "mean_difference": -0.825, "mean_absolute_difference_as_percent_of_the_mean_size": 11.9, "mean_absolute_difference_in_changes_between_members_as_percent_of_their_mean_size": 111.8}, "LAK against r²SCAN": {"on_each_member's_sign": {"agree": 2, "disagree": 0}, "on_each_pair's_order": {"agree": 0, "disagree": 1}, "mean_difference": 0.83, "mean_absolute_difference_as_percent_of_the_mean_size": 11.9, "mean_absolute_difference_in_changes_between_members_as_percent_of_their_mean_size": 270.6}}}]}